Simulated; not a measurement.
{"formula": "SrCaPtGa", "space_group": "Amm2", "property": "orbital make-up of the electronic states", "method": {"name": "r²SCAN, with Löwdin's projections of the states", "program": "our DFT code", "known_error": "In our tests on 61 crystals, our DFT code and VASP agreed within 0.05 eV on a centre and 1 point on a share nine times in ten, but another choice of orbitals often changes a share by 10 to 60% of itself, and typically moves a centre by 0.1 eV, or by 0.3 for an early metal's d and 0.7 for a metal's p."}, "notes": ["Our DFT code projects the states on free atoms' orbitals, made orthogonal by Löwdin's method, and our own script averages over energy, so counts and shares are approximate.", "A shell's centre is the mean energy of the middle 80% of its filled states, over all its element's atoms, and its marks are the means around their 10% and 90% points. Its count includes its share of the bonds, so a formally empty shell has one too.", "Energies are from the Fermi level, and states are counted down to −12 eV, or −17 for Ga 4s and Ga 4p. A shell may have gaps between its marks, so its centre is a mean and needn't be a level. Weight in a distant band can pull a mark far out, and the centre too.", "Densities of states are of both spins, and are converged to about 5%, except beside narrow peaks and in dips. Those at the Fermi level are averaged over about 0.1 eV, so beside a steep edge they take in its tail.", "The rest of the states lies in shells that aren't named, such as most elements' outer s, or in no orbital, as between the atoms. Most metals' empty p shells aren't projected on, so their neighbours' counts and shares take in part of that weight.", "The empty d shells of Sr and Ca are projected on for the shares, and not for the counts.", "The d shells of Sr and Ca are wide enough to take in part of the neighbours' states, so their weight at the Fermi level can be too high.", "These states are calculated without spin–orbit coupling, which would split Pt 5d."], "structure": {"cell": {"a": 4.365, "b": 4.43, "c": 11.191}, "sites": [["Sr", "2a", 0, 0, 0], ["Ca", "2b", 0.5, 0, 0.284], ["Pt", "2b", 0.5, 0, 0.5965], ["Ga", "2a", 0, 0, 0.7061]], "relaxed_in": "r²SCAN", "starting_structure": "a calculated one from the Alexandria database"}, "values": {"filled_shells": {"Pt 5d": {"electrons_per_atom": 9.3, "centre_eV": -3.21, "lower_mark_eV": -3.9, "upper_mark_eV": -2.3}, "Ga 4s": {"electrons_per_atom": 1.6, "centre_eV": -6.29, "lower_mark_eV": -7.7, "upper_mark_eV": -1.9}, "Ga 4p": {"electrons_per_atom": 2.9, "centre_eV": -2.12, "lower_mark_eV": -4.3, "upper_mark_eV": -0.3}}, "states_at_the_fermi_level_per_eV_per_atom": 0.56, "mean_states_per_eV_per_atom_in_ranges_from_the_fermi_level": {"−1.5 to 0 eV": 0.45, "−0.3 to 0 eV": 0.54, "0 to 0.3 eV": 0.56, "0 to 1.5 eV": 0.71}, "shares_at_the_fermi_level_percent": {"Ga 4p": 32, "Sr 4d": 21, "Ca 3d": 17, "Pt 5d": 10, "Ga 4s": 2, "the rest": 18}, "states_at_the_fermi_level_per_eV_per_atom_of_its_element": {"Sr 4d": 0.47, "Ca 3d": 0.39, "Pt 5d": 0.22, "Ga 4s": 0.038, "Ga 4p": 0.72}}, "ground_state": {"method": "r²SCAN", "program": "our DFT code", "energy_above_hull_meV_per_atom": 52, "magnetic_order": "none"}, "notes_on_the_results": {"notes": ["Within 1.5 eV of the Fermi level the density of states, per eV and atom and averaged over about 0.1 eV, is highest (0.98) at +0.60 eV. Within 1.5 eV of the Fermi level it is lowest (0.33) at the lower end of that range."]}, "run_times": {"this_property": ["Our DFT code, r²SCAN single point with density of states, 2 runs (4 atoms, 648 k-points, 3,840-point k-mesh for the density of states): 23 to 26 s each on 16 vCPUs (AMD EPYC).", "Of these, the runs added for the analysis of the shells (methods run: r²SCAN) used 6.1 vCPU-minutes.", "Of these, the runs added for the analysis of the Fermi level (methods run: r²SCAN) used 6.9 vCPU-minutes.", "A calculation may also rest on runs that weren't added for it."]}}